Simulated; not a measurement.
{"material": "amorphous GeO₂", "defect": "Ta in place of Ge", "method": "These results are calculated by density functional theory, in the hybrid HSE06 unless a key names another functional. The film is modelled by 6 periodic cells, with no surface, which were chosen from 11 for a low energy and a wide gap. First the learned potential PET-MAD-S 1.6 quenched them from the melt at about 60 K/ps, with springs to keep hot anions from pairing. r²SCAN then aged each by keeping whichever of over 100 local disturbances lowered it, and r²SCAN+rVV10 relaxed it to zero stress. Plain r²SCAN then relaxed its atoms once more. Each site is a random Ge atom of a cell. The film only relaxes about the defect, and isn't melted or annealed with it, so an impurity that was there during growth may be bonded otherwise. Our plane-wave PAW DFT code relaxed each charge at fixed volume and spin, first in r²SCAN (500 eV) from distorted starts and from the neighbouring charges' structures, and then in HSE06 (450 eV) from the best of those, at the k-point (¼, ¼, ¼), with Γ too for the band edges. Spin–orbit coupling and zero-point motion are left out. Charged cells have Kumagai and Oba's correction, and vertical levels that of Gake et al., both in our own code, with the film's dielectric constants from perturbation theory in r²SCAN, at Γ in one to three of its cells.", "known_error": "In our tests, mostly on vacancies, H and main-group guests in oxides and nitrides, a site's thermodynamic level in HSE06 moved by 0.05 eV in VASP at the same structures (root mean square), by 0.2 in a cell four times as large, and by 0.2 with 60% more starts, which moved a mean of six sites by 0.1. Most hardly moved, and a few by 1 eV or more. Those starts moved HSE06's vertical levels by 0.4 eV, and formation energies in both HSE06 and r²SCAN by 0.2, apart from two sites in Si₃N₄. Where we compared them, HSE06's gaps of such cells lay from about 1.5 eV under measured ones (SiO₂ and AlN) to about 1 over (Nb₂O₅), so whether a level near an edge is in a real film's gap isn't settled.", "check_against_measurements": "In HSE06, eleven vertical levels in amorphous oxides were 0.9 eV from measured absorption, photoemission and detrapping energies (root mean square), which misses our bar of 0.6, though an absorption also has the attraction that these leave out. The error in a change was 1.2 eV, against 2.1 for predicting none. HSE06's thermodynamic levels in two silicate glasses failed against redox potentials in melts: under 80% of pairs were in order, and changes were worse than predicting none. A melt compensates each charge and these cells don't, and the errors follow the defect's charge, by about 1 eV for each unit.", "definitions": "A level is the Fermi level at which two relaxed charges are equal in energy, whatever barrier lies between them. A vertical level keeps the atoms of its first charge, and has no attraction between electron and hole. Each method's edges are its own highest filled and lowest empty levels of the same cell with nothing added. They can be tail states, and they and the film's own traps can lie on the miscoordinated atoms that a fast quench leaves. U is the level at which a charge gains an electron less that at which it loses one. It is given only at sites where every carrier is on or beside the defect, and the spin on the Ta changes in both steps with no bond between anions made or broken, so its mean needn't be the difference of the mean levels. A carrier counts as spread if under about half of it lies in a sphere of 15 atoms' volume. So small a cell can't hold a shallow, hydrogen-like state. A state with no unpaired electron is spin-restricted. Each method has its own state of each charge, which is the lowest that it found, except that one with a spread carrier has to be 0.7 eV lower to count, and one with a carrier trapped elsewhere 0.5 eV. Charges that weren't tried can be lower, as the film itself can trap further carriers. A bond is any contact within 0.45 Å of the covalent radii's sum that no third atom bridges at over 80°. Formation energies have the Fermi level at the method's own valence edge, and exchange atoms with bcc Ta and Ge. They leave out what the glass itself gained, where undoing the defect shows a gain. If the Ta held all the change, its formal valence would be the charge plus 4. An atom's spin or share is that in its Voronoi cell.", "charges_tried": ["+1", "0", "−1"], "site": "1 of 6", "place_angstrom": [4.9, 8.51, 4.62], "bonds_of_the_Ge_that_was_there_in_r2scan": "O at 1.73, O at 1.73, O at 1.75, O at 1.75 Å", "the_host_cells_atoms_by_number_of_bonds_in_r2scan": {"Ge": {"4": 36}, "O": {"2": 72}}, "structure_before_relaxing_made_from_the_r2scan_host": {"lattice_angstrom": [[11.444, -0.068, -0.373], [-0.068, 12.42, 0.459], [-0.373, 0.459, 12.699]], "positions_angstrom": {"Ge1": [3.76, 1.46, 8.54], "Ge2": [0.64, 10.19, 10.14], "Ge3": [9.76, 11.11, 5.65], "Ge4": [7.08, 12.01, 9.67], "Ge5": [5.91, 4.74, 8.58], "Ge6": [6.96, 0.12, 1.42], "Ge7": [3.32, 8.8, 7.38], "Ge8": [0.88, 7.41, 3.14], "Ge9": [10.49, 8.45, 7.55], "Ge10": [5.76, 1.45, 11.22], "Ge11": [6.03, 5.96, 5.7], "Ge12": [4.54, 4.21, 11.34], "Ge13": [0.27, 11.69, 3.42], "Ge14": [8.16, 3.76, 5.12], "Ge15": [1.44, 3.83, 12.11], "Ge16": [4.86, 7.42, 12.42], "Ge17": [2.68, 9.98, 2.54], "Ge18": [5.54, 9.24, 9.69], "Ge19": [11.09, 4.19, 6.23], "Ge20": [-0.17, 1.21, 6.78], "Ge21": [9.24, 10.26, 10.93], "Ge22": [9.39, 7.96, 2.38], "Ge23": [6.57, 2.08, 7.36], "Ge24": [7.41, 10.18, 3.67], "Ge25": [11.04, 1.77, 0.88], "Ge26": [1.26, 6.89, 6.11], "Ge27": [7.54, 7.35, 8.1], "Ge28": [8.21, 2.91, 2.11], "Ge29": [0.89, 6.27, 0.23], "Ge30": [9.81, 11.58, 0.73], "Ge31": [2.2, 9.34, 12.5], "Ge32": [7.41, 5.89, 1.35], "Ge33": [0.74, 2.91, 9.08], "Ge34": [9.13, 7.42, 12.09], "Ge35": [1.94, 11.64, 7.79], "O36": [2.0, 11.35, 3.38], "O37": [0.73, 11.54, 9.04], "O38": [10.75, 7.72, 3.42], "O39": [8.85, 8.56, 10.79], "O40": [8.56, 11.0, 12.35], "O41": [9.99, 7.98, 0.74], "O42": [-0.13, 2.69, 5.87], "O43": [2.2, 10.05, 10.9], "O44": [10.34, 1.03, 12.32], "O45": [4.0, 8.82, 8.98], "O46": [7.2, 0.84, 10.44], "O47": [-0.19, 7.68, 6.62], "O48": [9.27, 7.39, 8.2], "O49": [3.12, 3.36, 11.92], "O50": [4.82, 2.18, 7.36], "O51": [8.93, 3.19, 3.67], "O52": [0.53, 3.16, 10.78], "O53": [8.59, 9.48, 2.59], "O54": [8.43, 6.52, 2.62], "O55": [9.79, 12.65, 6.44], "O56": [5.65, 8.4, 11.22], "O57": [6.99, 0.42, 7.7], "O58": [0.75, 5.27, 5.72], "O59": [0.22, 4.37, 8.26], "O60": [11.0, 10.74, 1.7], "O61": [6.97, 1.68, 2.2], "O62": [11.59, 8.7, 8.89], "O63": [5.23, 5.09, 7.0], "O64": [6.9, 4.88, 4.66], "O65": [10.4, 6.26, 11.86], "O66": [4.81, 5.71, 12.12], "O67": [1.22, 12.79, 6.71], "O68": [9.61, 2.77, 1.06], "O69": [6.83, 8.86, 8.59], "O70": [6.88, 6.09, 9.13], "O71": [2.57, 7.23, 7.22], "O72": [4.83, 6.77, 4.71], "O73": [4.55, 9.16, 6.2], "O74": [8.69, -0.15, 1.33], "O75": [0.0, 0.98, 2.76], "O76": [1.9, 7.39, 4.55], "O77": [6.58, 8.83, 4.34], "O78": [4.05, 9.3, 3.34], "O79": [2.1, 10.03, 7.13], "O80": [0.99, 2.8, 0.84], "O81": [7.37, 2.39, 5.86], "O82": [7.71, 6.5, 12.42], "O83": [2.35, 2.47, 8.58], "O84": [0.73, 8.37, 12.38], "O85": [6.99, 3.35, 8.51], "O86": [9.37, 4.56, 6.12], "O87": [4.39, 1.25, 10.16], "O88": [9.79, 9.9, 6.9], "O89": [6.29, 11.24, 2.87], "O90": [8.56, 11.1, 9.56], "O91": [7.15, 7.08, 6.42], "O92": [11.1, 10.93, 4.53], "O93": [5.89, 3.14, 11.66], "O94": [1.48, 8.75, 2.23], "O95": [4.52, 4.48, 9.6], "O96": [3.01, 10.24, 0.84], "O97": [10.94, 10.61, 10.99], "O98": [3.29, 8.02, 12.79], "O99": [8.21, 11.12, 4.89], "O100": [0.92, 6.08, 1.99], "O101": [5.96, 0.07, 0.0], "O102": [3.44, 12.25, 8.41], "O103": [5.73, 10.94, 10.03], "O104": [7.15, 4.21, 1.62], "O105": [1.58, 5.57, 12.19], "O106": [-0.32, 1.65, 8.48], "O107": [6.05, 6.98, 1.27], "Ta108": [4.9, 8.51, 4.62]}}, "gap_in_hse06_ev": 5.41, "gap_in_r2scan_ev": 4.13, "levels": [{"charges": "+1/0", "above_valence_edge_in_hse06_ev": 5.22, "below_conduction_edge_in_hse06_ev": 0.18, "above_valence_edge_in_r2scan_ev": 4.16}, {"charges": "0/−1", "above_valence_edge_in_hse06_ev": 3.87, "below_conduction_edge_in_hse06_ev": 1.54, "above_valence_edge_in_r2scan_ev": 2.99}, {"charges": "+1/−1", "above_valence_edge_in_hse06_ev": 4.54, "below_conduction_edge_in_hse06_ev": 0.86, "above_valence_edge_in_r2scan_ev": 3.57}], "vertical_levels": [{"from_charge": "0", "to_charge": "+1", "above_valence_edge_in_hse06_ev": 3.93, "below_conduction_edge_in_hse06_ev": 1.47}, {"from_charge": "−1", "to_charge": "0", "above_valence_edge_in_hse06_ev": 1.68, "below_conduction_edge_in_hse06_ev": 3.72}], "u_by_charge_in_hse06_ev": {"0": -1.36}, "states_in_hse06": [{"charge": "+1", "unpaired_electrons": 0, "lowest_of_the_charges_tried_at_fermi_levels": "below 4.54 eV", "formation_energy_in_r2scan_ev": -6.27, "correction_included_in_hse06_ev": 0.36, "bonds_of_the_added_Ta": "O at 1.82, O at 1.83, O at 1.84, O at 1.87 Å", "unpaired_electrons_tried_in_either_method": [0], "starts": {"HSE06": 2, "r²SCAN": 8}, "largest_force_ev_per_angstrom": 0.022, "relaxed_positions_of_atoms_that_moved_over_0.15_angstrom": {"Ge3": [9.73, 11.26, 5.62], "Ge7": [3.23, 8.76, 7.59], "Ge9": [10.43, 8.58, 7.45], "Ge11": [6.02, 5.77, 5.69], "Ge13": [0.21, 11.85, 3.37], "Ge17": [2.45, 10.1, 2.4], "Ge22": [9.43, 7.87, 2.52], "O36": [1.94, 11.51, 3.26], "O38": [10.81, 7.39, 3.46], "O42": [0.05, 2.77, 5.82], "O43": [2.14, 10.0, 10.75], "O44": [10.25, 1.14, 12.26], "O45": [4.06, 8.69, 9.09], "O47": [-0.1, 8.01, 6.5], "O48": [9.24, 7.4, 7.92], "O53": [8.78, 9.42, 2.92], "O54": [8.31, 6.56, 2.75], "O55": [9.82, 12.81, 6.38], "O58": [0.65, 5.43, 5.69], "O60": [10.99, 10.89, 1.64], "O62": [11.4, 8.79, 8.87], "O65": [10.43, 6.22, 12.08], "O70": [6.97, 6.02, 9.02], "O71": [2.48, 7.21, 7.34], "O72": [4.86, 6.56, 4.62], "O73": [4.33, 9.01, 6.24], "O75": [-0.07, 1.12, 2.7], "O76": [2.03, 7.45, 4.6], "O77": [6.43, 9.0, 4.35], "O78": [3.8, 9.34, 3.24], "O79": [2.09, 10.03, 7.31], "O88": [9.72, 10.04, 6.85], "O91": [6.94, 7.1, 6.35], "O92": [11.04, 11.08, 4.47], "O94": [1.22, 8.9, 2.37], "O96": [2.83, 10.26, 0.71], "O99": [8.14, 11.26, 4.92], "O100": [1.23, 6.13, 2.01], "Ta108": [4.72, 8.42, 4.55]}}, {"charge": "0", "unpaired_electrons": 1, "carriers": "on or beside the defect", "formation_energy_in_r2scan_ev": -2.11, "bonds_of_the_added_Ta": "O at 1.89, O at 1.89, O at 1.90, O at 1.92, O at 2.78 Å", "atoms_with_most_spin": [{"atom": "Ta108", "spin": 0.65}], "other_minima": [{"uncorrected_energy_over_this_in_hse06_ev": -0.08, "unpaired_electrons": 1, "carriers": "some trapped elsewhere in the film"}, {"uncorrected_energy_over_this_in_hse06_ev": 0.19, "unpaired_electrons": 1, "carriers": "some spread over the cell"}], "unpaired_electrons_tried_in_either_method": [1], "starts": {"HSE06": 3, "r²SCAN": 10}, "largest_force_ev_per_angstrom": 0.021, "relaxed_positions_of_atoms_that_moved_over_0.15_angstrom": {"Ge7": [3.24, 8.68, 7.54], "Ge8": [1.05, 7.51, 3.17], "Ge11": [6.09, 5.82, 5.7], "Ge13": [0.13, 11.89, 3.29], "Ge14": [8.23, 3.61, 5.11], "Ge17": [2.55, 10.27, 2.47], "Ge19": [11.19, 4.17, 6.09], "Ge25": [10.91, 1.91, 0.73], "Ge30": [9.76, 11.69, 0.58], "O36": [1.87, 11.69, 3.2], "O38": [10.88, 7.59, 3.43], "O42": [0.08, 2.69, 5.75], "O44": [10.22, 1.18, 12.17], "O45": [3.96, 8.7, 9.11], "O48": [9.26, 7.55, 8.13], "O51": [8.92, 3.03, 3.64], "O52": [0.53, 3.27, 10.65], "O53": [8.79, 9.49, 2.73], "O55": [9.77, 12.78, 6.28], "O58": [0.72, 5.36, 5.56], "O59": [0.35, 4.39, 8.1], "O60": [10.98, 10.93, 1.54], "O63": [5.35, 4.99, 7.04], "O64": [7.0, 4.76, 4.69], "O65": [10.49, 6.26, 12.01], "O68": [9.47, 2.89, 0.94], "O70": [7.05, 6.02, 9.08], "O71": [2.41, 7.14, 7.38], "O72": [4.87, 6.5, 4.68], "O73": [4.41, 8.85, 6.28], "O75": [-0.19, 1.16, 2.63], "O76": [2.03, 7.52, 4.64], "O77": [6.46, 8.71, 3.96], "O78": [3.86, 9.8, 3.48], "O80": [0.88, 2.92, 0.71], "O86": [9.45, 4.4, 6.08], "O88": [10.1, 10.11, 6.93], "O92": [10.95, 11.06, 4.35], "O94": [1.41, 8.97, 2.34], "O96": [2.95, 10.36, 0.76], "O98": [3.38, 8.15, 12.83], "O99": [8.12, 10.85, 5.09], "O100": [1.21, 6.2, 2.02], "Ta108": [4.67, 8.4, 4.45]}}, {"charge": "−1", "unpaired_electrons": 0, "carriers": "on or beside the defect", "lowest_of_the_charges_tried_at_fermi_levels": "above 4.54 eV", "formation_energy_in_r2scan_ev": 0.88, "correction_included_in_hse06_ev": 0.14, "bonds_of_the_added_Ta": "O at 1.84, O at 1.89, O at 1.91, O at 1.92, O at 2.48, Ge at 2.84 Å", "other_minima": [{"uncorrected_energy_over_this_in_hse06_ev": -0.35, "unpaired_electrons": 0, "carriers": "some trapped elsewhere in the film"}, {"uncorrected_energy_over_this_in_hse06_ev": 2.22, "unpaired_electrons": 0, "carriers": "some spread over the cell"}], "unpaired_electrons_tried_in_either_method": [0, 2], "starts": {"HSE06": 3, "r²SCAN": 15}, "largest_force_ev_per_angstrom": 0.034, "relaxed_positions_of_atoms_that_moved_over_0.15_angstrom": {"Ge7": [3.22, 8.63, 7.57], "Ge8": [1.53, 7.4, 3.2], "Ge11": [5.9, 6.09, 5.55], "Ge13": [0.14, 11.88, 3.31], "Ge16": [5.06, 7.4, 12.41], "Ge17": [2.6, 10.26, 2.65], "Ge22": [9.77, 7.69, 2.58], "Ge24": [7.46, 9.85, 3.72], "Ge25": [10.95, 1.93, 0.76], "Ge26": [1.15, 6.91, 6.26], "Ge29": [1.11, 6.32, 0.28], "Ge30": [9.82, 11.72, 0.56], "Ge31": [2.39, 9.41, 12.56], "Ge32": [7.57, 5.83, 1.41], "Ge34": [9.26, 7.43, 12.22], "O36": [1.88, 11.75, 3.19], "O37": [0.85, 11.6, 9.15], "O38": [11.22, 7.28, 3.41], "O39": [8.93, 8.54, 10.92], "O43": [2.24, 10.16, 11.0], "O44": [10.31, 1.2, 12.18], "O45": [3.97, 8.76, 9.13], "O48": [9.24, 7.63, 8.29], "O53": [8.91, 9.12, 3.11], "O54": [8.68, 6.32, 2.67], "O55": [9.7, 12.73, 6.28], "O56": [5.88, 8.29, 11.16], "O60": [10.98, 10.91, 1.56], "O65": [10.59, 6.34, 11.98], "O67": [1.11, 12.65, 6.69], "O68": [9.48, 2.86, 0.98], "O69": [6.72, 8.83, 8.44], "O71": [2.24, 7.18, 7.61], "O72": [3.5, 7.39, 3.01], "O73": [4.34, 8.56, 6.26], "O74": [8.72, -0.02, 1.19], "O75": [-0.17, 1.16, 2.65], "O76": [2.11, 7.5, 4.92], "O77": [6.23, 8.64, 4.0], "O78": [3.83, 9.96, 3.85], "O80": [0.91, 2.96, 0.74], "O82": [7.91, 6.39, 12.51], "O84": [0.91, 8.47, 12.59], "O88": [10.11, 10.12, 6.96], "O89": [6.55, 10.99, 2.75], "O91": [7.3, 6.97, 6.34], "O92": [10.92, 11.07, 4.36], "O94": [1.37, 9.05, 2.63], "O96": [3.16, 10.23, 0.98], "O98": [3.52, 8.11, 12.64], "O99": [8.06, 10.75, 5.1], "O100": [1.35, 6.11, 1.99], "O105": [1.67, 5.63, 12.05], "O107": [6.27, 6.99, 1.25], "Ta108": [4.43, 8.22, 4.37]}}]}